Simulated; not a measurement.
{"formula": "C9H16O5Si2", "space_group": "C2/c", "property": "effective masses", "method": {"name": "r²SCAN+rVV10 without spin–orbit coupling or phonons, as the bare bands' conductivity masses, averaged over each edge's carriers at 300 K", "program": "The DFT code and BoltzTraP2 26.3.1"}, "notes": ["A carrier's mass is the harmonic mean over directions.", "The distance to the next band is the least at one k-point, among the states within 0.1 eV of the edge.", "Coordinates of k are in the reciprocal axes of the conventional cell.", "The remaining notes are on the crystal's structure and ground state.", "In a crystal of molecules, the gap in r²SCAN+rVV10 was typically 35 to 45% narrower than by G₀W₀ in our tests."], "caution": "Some of these results are doubtful; see the notes after them.", "structure": {"cell": {"a": 9.901, "b": 7.649, "c": 14.864, "beta": 103.91}, "sites": [["H", "8f", 0.0666, 0.0759, 0.4441], ["H", "8f", 0.0463, 0.4474, 0.4355], ["H", "8f", 0.0729, 0.3129, 0.222], ["H", "8f", 0.1059, 0.0908, 0.1221], ["H", "8f", 0.1892, 0.429, 0.9984], ["H", "8f", 0.2064, 0.4382, 0.4036], ["H", "8f", 0.2337, 0.0174, 0.2476], ["H", "8f", 0.267, 0.092, 0.3634], ["Si", "8f", 0.0799, 0.2876, 0.852], ["C", "4e", 0, 0.2374, 0.25], ["C", "8f", 0.0065, 0.0264, 0.1182], ["C", "8f", 0.0495, 0.0688, 0.2983], ["C", "8f", 0.1363, 0.4748, 0.9293], ["C", "8f", 0.1983, 0.0094, 0.3116], ["O", "4e", 0, 0.6399, 0.25], ["O", "8f", 0.0252, 0.1585, 0.6081], ["O", "8f", 0.2153, 0.168, 0.845]], "relaxed_in": "r²SCAN+rVV10", "starting_structure": "a measured one from the Crystallography Open Database"}, "values": {"electron_mass_mₑ": 1.2, "electron_masses_by_direction_mₑ": {"at 18° from [10−1]": 0.85, "along b": 1.1, "at 5° from [101]": 2.1}, "electron_density_of_states_mass_mₑ": 1.9, "effective_density_of_conduction_states_at_300_K_per_cm3": 6.7e+19, "conduction_bottom_at": "near k = (0, 0.42, 0)", "distance_to_the_next_conduction_band_eV": 0.03, "hole_mass_mₑ": 14, "hole_masses_by_direction_mₑ": {"along b": 8.0, "at 22° from [101]": 17, "along [10−1]": 27}, "hole_density_of_states_mass_mₑ": 13, "effective_density_of_valence_states_at_300_K_per_cm3": 1.2e+21, "valence_top_at": "zone-boundary point k = (0.5, 0.5, −0.5)", "distance_to_the_next_valence_band_eV": 0.0}, "ground_state": {"method": "r²SCAN+rVV10", "program": "dft", "energy_above_hull_meV_per_atom": 229, "magnetic_order": "none"}, "notes_on_the_results": {"notes": ["HSE06 puts the valence top near k = (0, 0.57, 0), so the holes' masses may differ from these.", "The remaining notes are on the crystal's structure and ground state.", "Its volume ends 9% smaller than in the measured structure from which it began. The calculation leaves out thermal and zero-point expansion."], "on_the_method": {"known_error": "We have no test on crystals of molecules or on bands as narrow as its holes', whose masses depend strongly on the functional, and whose real carriers often hop as small polarons."}}, "run_times": {"this_property": ["r²SCAN+rVV10 single point with band energies, 7 runs (64 atoms, 24 k-points): from 7 s (bands at 1 k-point) to 69 s (bands at 320 k-points) on 16 vCPUs (AMD EPYC), summing to 4.2 min.", "BoltzTraP2, band interpolation and Boltzmann transport (64 atoms, 11 bands, 582 irreducible k-points): 28 s on 4 vCPUs (AMD EPYC).", "Together these used 70 vCPU-minutes."]}}